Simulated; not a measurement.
{"formula": "RbSnCl3", "space_group": "Pnma", "property": "Bader charges", "method": {"name": "r²SCAN+rVV10, with Bader's analysis of the density", "program": "our DFT code", "known_error": "In our tests on over 100 crystals, our DFT code's and VASP's mean charges of an element differed by 0.01 e in the median, and by about 0.3 e at most, in perchlorates, where our DFT code's match a calculation with all the electrons."}, "notes": ["Sites are numbered by element in the order of the structure's list, and are given only where an element's atoms differ by 0.05 e or more.", "A Bader charge is not an oxidation state: in a salt it's usually smaller, and in an alloy it also counts how the atoms share the space.", "Our own script averages the atoms' charges, and gives any maximum of the density on a bond between two like atoms of a non-metal or metalloid to those atoms.", "The values leave out spin–orbit coupling.", "The remaining notes are on the crystal's structure and ground state.", "The gap of a halide in r²SCAN+rVV10 is typically 25 to 35% too narrow, by our tests."], "structure": {"cell": {"a": 8.591, "b": 4.228, "c": 15.961}, "sites": [["Rb", "4c", 0.0872, 0.25, 0.1563], ["Sn", "4c", 0.3797, 0.25, 0.9302], ["Cl", "4c", 0.2082, 0.25, 0.8035], ["Cl", "4c", 0.3137, 0.25, 0.4967], ["Cl", "4c", 0.4671, 0.25, 0.15]], "relaxed_in": "r²SCAN+rVV10", "starting_structure": "a calculated one from the Alexandria database"}, "values": {"mean_charges_e": {"Rb": 0.87, "Sn": 1.29, "Cl": -0.72}, "charges_of_unlike_sites_e": {"Cl1": -0.69, "Cl2": -0.74, "Cl3": -0.72}, "mean_basin_volumes_Å3": {"Rb": 27.4, "Sn": 22.1, "Cl": 31.8}}, "ground_state": {"method": "r²SCAN+rVV10", "program": "our DFT code", "energy_above_hull_meV_per_atom": 1, "magnetic_order": "none"}, "run_times": {"this_property": ["Our DFT code, r²SCAN+rVV10 single point with Bader charges (20 atoms, 72 k-points): 22 s on 16 vCPUs (Intel Xeon)."]}}